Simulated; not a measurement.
{"step": "SiCl2I2* → SiClI2* + Cl*", "face": "C54-TiSi₂(111)", "about": "Part of a network of reactions for the thermal atomic layer deposition of TiSi2 on itself. The slab was cut from the crystal at rev-vdW-DF2's lattice (a = 4.805, b = 8.267, c = 8.541 Å), and is 6.9 Å thick, with its lowest 42% of atoms held and Si outermost. In rev-vdW-DF2 it had the lowest surface energy of 26 endings of 9 low-index faces that aren't polar, each in its smallest cell, at chemical potentials midway between those of the film's equilibria with its two neighbouring solids. In rev-vdW-DF2's tests of this slab with Cl, CO and an adatom, a finer k-mesh than the energies' moved an energy of adsorption by up to 0.01 eV (1.1%), a wider cell (where the site was the same) by 0.006 eV (0.5%), and more held layers by 0.04 eV (3.5%), where the percentages are of those energies' mean size. The film is taken to be this form of the crystal, though it may grow in another, or be amorphous.", "method": "Plane-wave PAW DFT in our DFT code. rev-vdW-DF2 made the structures and vibrations, from starts that learned potentials proposed, and r²SCAN+rVV10, optB88-vdW and RPBE are single points on those structures. optB88-vdW is close kin to rev-vdW-DF2, so their agreement shows little, and RPBE has no dispersion, so it binds large fragments too weakly. A star marks what is adsorbed. Each fragment is alone in its cell on a clean face, where a film that grows is crowded and rough. Energies are electronic, with no zero-point energy unless they say so. The slab is Ti24Si48, with its lowest 30 atoms held, in a cell of 1.36 nm² by 25 Å, with a dipole correction. Its k-mesh is 2×2 shifted for structures and 3×3 for energies, which are extrapolated from a Gaussian smearing of 0.2 eV. Each energy had a search for lower electronic states. rev-vdW-DF2's also tested for a magnet, and the other methods have spin only where it found one. Wavenumbers are with the slab held still, so by the reduced mass the stretch of a bond to one of its atoms is too low, by up to about half where that atom is much the lighter. Reactants and products are each at their lowest found, and apart, from runs that aren't among those timed here. For a metal complex that any cycle doses, a whole silane, H2, O2, O3 and N2O, that is only among the forms in which it lands from the gas. Free molecules and solids were relaxed in rev-vdW-DF2 too, in cells and meshes of their own, and each method has one cutoff for them and the slab. Atoms count as bonded within 1.22 times the sum of their covalent radii plus 0.1 Å, and hollows of different stacking aren't told apart.", "search": "The learned potential PET-MAD began 36 scans and 80 guesses with the bonds half made, and refined the lowest, which it also tried at 24 other places. Another learned potential climbed from 32 copies of the lowest tops. DFT tried 3 of the lowest paths, and a lower one may exist. Moves between sites and conformers are taken to be faster than the step. One calculator jumped between all these structures, which is the likely cause of any warning on its trajectory's energy.", "known_errors": ["Against 15 barriers of small molecules on Ru, Rh, Ir and NiAl, derived from measurements (three are those of functionals that match molecular beams, one of them RPBE), the mean absolute error was 0.41 eV (46% of the mean size) in rev-vdW-DF2, 0.50 (55%) in r²SCAN+rVV10, 0.35 (39%) in optB88-vdW and 0.16 (18%) in RPBE. On average rev-vdW-DF2 put the 7 from the gas 0.56 eV (77%) too low, the 5 splittings on the surface 0.29 eV (31%) too low and the 3 recombinations 0.28 eV (22%) too high. In rev-vdW-DF2, 29 differences between them of over 0.2 eV (0.87 on average) were 58% off, and 86% had the right sign. So rev-vdW-DF2 missed our pass mark (0.2 eV and 25%, with differences under 50% off and 85% right in sign). RPBE met it. Trends between faces are barely tested. No measured case had a halogen, a precursor or a large ligand, or was on Mo or a silicide.", "A random 162 steps were searched again on PET-MAD alone, about three times as hard and from another seed. In rev-vdW-DF2 its top was over 0.1 eV lower (about 14% of a typical barrier) in 24, and that much higher in 11. Only 10 of the lower ones were converged saddles that lead to the products, and those were at most 0.5 eV lower.", "As a test of the program alone, VASP made r²SCAN+rVV10 single points on the same structures for 1099 steps of smaller fragments without spin. Its barriers differed from our DFT code's by a mean 0.004 eV (0.6% of their mean size), and by at most 0.03."], "outcome": "The top is a saddle that was converged on DFT's forces, with a negative curvature along its mode. DFT relaxations from its two sides gave the structures before and after it. Those could stop at 0.05 eV/Å, so either may be a shelf and no true minimum.", "top_above_the_reactants_eV": {"rev-vdW-DF2": 0.73, "r²SCAN+rVV10": 0.88, "optB88-vdW": 0.71, "RPBE": 0.88, "range": "0.17 eV, 21% of their mean size (0.17 eV without RPBE)"}, "top_above_the_free_molecule_eV": {"rev-vdW-DF2": 0.12, "r²SCAN+rVV10": 0.3, "optB88-vdW": 0.02, "RPBE": 1.28, "range": "1.26 eV, 293% of their mean size (0.28 eV without RPBE)", "signs": "too near zero to tell"}, "reaction_energy_eV": {"rev-vdW-DF2": -0.93, "r²SCAN+rVV10": -0.82, "optB88-vdW": -0.85, "RPBE": -0.66, "range": "0.27 eV, 33% of their mean size (0.11 eV without RPBE)", "signs": "agree"}, "rates": {"about": "By transition-state theory, at kT/h over the highest in free energy of the top and the two sides, with no tunnelling, diffusion or count of equivalent paths. Where two fragments meet, a constant is per site, and is to be multiplied by both coverages. The adsorbate's atoms vibrate harmonically on a rigid slab, with imaginary modes and those under 50 cm⁻¹ raised to that, which understates the entropy of what is loosely bound.", "°C": [200, 300, 400], "forward": {"rev-vdW-DF2_zero_point_change_to_the_top_eV": -0.03, "rev-vdW-DF2_prefactor_over_the_top_at_300_°C_per_s": "2.9e+12", "log10_rate_constant_per_s": {"rev-vdW-DF2": [5.0, 6.3, 7.2], "r²SCAN+rVV10": [3.3, 4.9, 6.1], "optB88-vdW": [5.2, 6.5, 7.4], "RPBE": [3.3, 4.9, 6.1], "range": [1.9, 1.6, 1.3], "range_without_RPBE": [1.9, 1.6, 1.3]}}, "backward": {"rev-vdW-DF2_zero_point_change_to_the_top_eV": 0.0, "rev-vdW-DF2_prefactor_over_the_top_at_300_°C_per_s": "2.8e+12", "log10_rate_constant_per_s": {"rev-vdW-DF2": [-5.1, -2.1, 0.1], "r²SCAN+rVV10": [-5.7, -2.6, -0.3], "optB88-vdW": [-4.2, -1.3, 0.8], "RPBE": [-4.0, -1.1, 0.9], "range": [1.7, 1.5, 1.2], "range_without_RPBE": [1.5, 1.3, 1.1]}}, "from_the_gas": {"about": "Of an ideal gas that is trapped at every collision, and then either leaves or takes this step, on 15 sites a nm².", "collisions_per_site_and_s_at_10_Pa": [4300.0, 3900.0, 3600.0], "log10_chance_per_collision": {"rev-vdW-DF2": [-6.4, -5.9, -5.6], "r²SCAN+rVV10": [-8.3, -7.6, -7.0], "optB88-vdW": [-5.3, -5.1, -4.9], "RPBE": [-18.8, -16.2, -14.3], "range": [13.5, 11.1, 9.4], "range_without_RPBE": [3.0, 2.5, 2.1]}}}, "in_rev-vdW-DF2": {"apart": {"SiCl2I2*": "I to 1 Ti", "Cl*": "Cl to 1 Si and 1 Ti", "SiClI2*": "Si to 1 Si and 1 Ti; I to 1 Si"}, "along_the_path": {"before": {"eV_against_the_top_on_the_structures_mesh": -0.64, "parting_Cl1–Si2_Å": 2.06, "bonded": "no bond to the slab"}, "top": {"eV_against_the_top_on_the_structures_mesh": 0.0, "parting_Cl1–Si2_Å": 2.28, "bonded": "Cl to 1 Ti"}, "after": {"eV_against_the_top_on_the_structures_mesh": -0.91, "parting_Cl1–Si2_Å": 3.38, "bonded": "Cl to 1 Ti; Si to 1 Si"}}, "at_the_top": {"bonds_to_the_slab_Å": {"Cl1–Ti(s)": [2.67]}, "own_bonds_Å": {"Cl1–Si2": 2.28, "Si2–Cl3": 2.07, "Si2–I4": 2.55, "Si2–I5": 2.49}, "bader_charge_e": -0.38, "bader_charges_e": {"Cl1": -0.67, "Si2": 1.72, "Cl3": -0.71, "I4": -0.33, "I5": -0.39}, "work_function_eV": {"clean": 4.68, "with_it": 5.01}, "d_band_centre_of_the_bonded_atoms_when_clean_eV": 1.13, "largest_move_of_a_slab_atom_Å": 0.23, "wavenumbers_cm-1": "84i 3 21 25 36 55 67 98 106 128 153 185 318 329 497", "structure_Å": "Cl1 0.00 0.00 1.71; Si2 -0.70 1.82 2.89; Cl3 0.10 1.19 4.70; I4 -0.36 4.34 3.03; I5 -3.16 1.44 2.94; Ti(s) -0.61 0.13 -0.88"}}, "notes": ["SiCl2I2* is taken as it lands from the gas, with no full bond from its Si to the slab. A form with one may be much lower, and may be the one in which it lands on another face.", "In RPBE the reactant lies above the free molecule at this structure, so that method's rates here mean little."], "run_times": ["a search for a fragment's poses with the learned potential PET-MAD (77 atoms): 484 s on 16 vCPUs (AMD EPYC).", "a search for a step's saddles with the learned potential PET-MAD (77 atoms): 2,579 s on 16 vCPUs (AMD EPYC).", "rev-vdW-DF2 search for a saddle and its ends in our DFT code, with the learned potential PET-MAD choosing the steps, 2 runs (77 atoms): 446 to 872 s each on 16 vCPUs (AMD EPYC).", "rev-vdW-DF2 relaxation of a slab in our DFT code (72 atoms): 25 s on 16 vCPUs (AMD EPYC).", "rev-vdW-DF2 single point on a slab in our DFT code, with a search for lower electronic states, 3 runs (72 to 77 atoms): 14 to 302 s each on 16 vCPUs (AMD EPYC).", "r²SCAN+rVV10 single point on a slab in our DFT code, with a search for lower electronic states, 2 runs (72 to 77 atoms): 85 to 153 s each on 16 vCPUs (AMD EPYC).", "optB88-vdW single point on a slab in our DFT code, with a search for lower electronic states, 2 runs (72 to 77 atoms): 27 to 74 s each on 16 vCPUs (AMD EPYC).", "RPBE single point on a slab in our DFT code, with a search for lower electronic states, 2 runs (72 to 77 atoms): 19 to 38 s each on 16 vCPUs (AMD EPYC).", "searches for saddles and their ends with a learned potential, and not DFT (77 atoms): 28 s on one shared H100.", "rev-vdW-DF2 force constants of an adsorbate by finite differences in our DFT code (77 atoms): 459 s on 16 vCPUs (AMD EPYC)."]}